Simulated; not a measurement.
{"formula": "Rb3NaMo2O8", "space_group": "P-3m1", "property": "band gap under pressure", "method": {"name": "r²SCAN, from cells of slightly less and more volume with the shape and atoms relaxed, at 0 K", "program": "dft", "known_error": "In our tests of r²SCAN on nine mostly stiff crystals without moments, the gap's dE/d ln V was on average 1.0 eV from the measured one and its dE/dP 7 meV per GPa, though a soft crystal's error per GPa can be many times that."}, "notes": ["The remaining notes are on the crystal's structure and ground state.", "In a wide-gap oxide of Ti, V, Nb, Ta, Mo or W, the gap in r²SCAN is typically 0 to 15% below the measured edge of absorption, by our tests."], "caution": "Some of these results are doubtful; see the notes after them.", "structure": {"cell": {"a": 6.129, "c": 7.887}, "sites": [["Rb", "1a", 0, 0, 0], ["Rb", "2d", "1/3", "2/3", 0.342], ["Na", "1b", 0, 0, 0.5], ["Mo", "2d", "1/3", "2/3", 0.7769], ["O", "2d", "1/3", "2/3", 0.9994], ["O", "6i", 0.1774, 0.8226, 0.6954]], "relaxed_in": "r²SCAN", "starting_structure": "a calculated one from the Materials Project"}, "values": {"gap_slope_with_pressure_meV_per_GPa": -5.1, "gap_slope_with_log_volume_eV": 0.15, "least_direct_gap_slope_with_log_volume_eV": 0.15, "hydrostatic_bulk_modulus_GPa": 29.1}, "ground_state": {"method": "r²SCAN", "program": "dft", "energy_above_hull_meV_per_atom": 0, "band_gap_eV": 5.0, "magnetic_order": "none"}, "notes_on_the_results": {"notes": ["With 2% less and more volume (steps of 0.02 in ln V), and the shape and atoms relaxed, the pressure changes by +0.61 and −0.56 GPa, which is a bulk modulus of 29.1 GPa. Each 1% of volume changes a by 0.37% and c by 0.27%.", "The r²SCAN gap changes by −3 meV when squeezed and by +3 meV when stretched, so dE/d ln V is 0.15 eV and dE/dP is −5.1 meV per GPa.", "The gap stays direct, so the least direct gap has nearly the same slope.", "A slope of under 1 eV in the volume is within the method's error, so even its sign is unsure."]}, "run_times": {"this_property": ["r²SCAN relaxation in a fixed cell, 5 runs (14 atoms, 144 k-points): from 9 s (1 step) to 14 s (5 steps) on 16 vCPUs (AMD EPYC), summing to 59 s.", "r²SCAN single point with band energies, 3 runs (14 atoms, 36 k-points, bands at 35 k-points): 13 to 15 s each on 4 vCPUs (AMD EPYC), summing to 42 s.", "Together these used 19 vCPU-minutes."]}}